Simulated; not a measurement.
{"material": "amorphous SiO₂/largely crystalline HfO₂ with an oxide layer of Th, at 10.9×10¹⁴ cations/cm²", "family": "thinner and thicker dipole layers between amorphous silica and largely crystalline hafnia", "design": {"dopant": "Th", "codopant": null, "share": 50, "cations": 12}, "added_cations_1e14_per_cm2": {"Th": 10.88}, "method": "Learned potentials made this structure. NEP89 quenched the two films, and PET-MAD relaxed them, and then, with every mass set to 25 u, melted the middle of the stack at 5000 K, held it at 3200 K for 4.5 ps, cooled it to 1400 K in 9 ps and then to 100 K, and relaxed it. r²SCAN at 500 eV (PAW, Γ point, dipole correction) then relaxed it for up to 12 steps, towards 0.12 eV/Å. Atoms tagged 0 stayed where the potentials put them, and those tagged 2 moved as one body. The undoped stacks' and crystalline oxides' values were calculated beforehand in the DFT code, with the same PAW files. A threshold shift is the vacuum step of a blank, which is the same stack with a layer of HfO₂, less this stack's. The blank's layer has as many cations as this one. What HSE06 adds to the blank is taken from a blank with eight. No cell was tested for whether bonds still join the silica to the hafnia.", "check_against_measurements": "At this dose the method failed its check. With La, Al and Y, mean shifts from the blank were 0.37 V off, where predicting no shift gives 0.29, though the three came out in the measured order. From the stack with no layer, which wasn't the check's zero, they were 0.20 V off. The measured values were interpolated or scaled from other doses, and the other elements and quantities are unchecked at this one. No measured shift was compared for Th.", "limits": "There is no silicon channel, gate metal or fixed charge, and the layer was put at the interface by hand. The potentials have no explicit long-range electrostatics. PET-MAD's energies favour large dipoles more than r²SCAN's do, so it probably exaggerates differences between layers. The slab's free faces can set its gap. The melt's height is fixed by an assumed volume for each oxide, which the added thickness mostly repeats.", "note": "This is one small glass. Its step scatters from glass to glass by 0.6 to 1.2 V, depending on the layer, so only the mean of many is a prediction. A state's shares are as the DFT code divides it among the atoms, and another division would give other shares.", "zero_of_the_shifts": "The blank only adds HfO₂ to HfO₂, which should shift nothing, yet its vacuum step lies 0.41 ± 0.05 V from that of the stack with no layer, for an unknown cause. So the zero of these shifts is unsure by about that much, and those from the blank were mostly more negative than the measured ones.", "threshold_shift_of_all_cells_V": {"mean": -0.515, "standard_error": 0.069, "cells": 127, "mean_from_the_stack_with_no_layer": -0.105}, "r2SCAN": {"vacuum_step_hafnia_less_silica_eV": -1.044, "slab_gap_eV": 4.3, "highest_filled_state_shares": {"Si": 0.02, "O": 0.93, "Hf": 0.0, "Th": 0.05}, "lowest_empty_state_shares": {"Si": 0.0, "O": 0.4, "Hf": 0.6, "Th": 0.01}, "threshold_shift_V": -0.321, "largest_force_left_eV_per_angstrom": 0.075, "dopants": {"Th": {"effective_coordination_number": 5.77, "oxygen_bond_angstrom": 2.351, "share_of_its_oxygens_on_Si": 0.44, "share_of_its_oxygens_on_Hf": 0.31}}, "Si_O_Si_bridges": 40, "oxygens_on_one_Si": 16, "O_O_bonds": 0}, "structure_from_the_learned_potentials": {"cell_angstrom": [10.5, 10.5, 31.0], "elements": "Si O O O O Si Si O O O Si O Si O O Si Si O Si Si O O O O O O O Si O O Si O O O O O O O Si O Si Si O O Si O Si O O O O Si O O O O Si O O O Si O O Si O O Si O O Si Si Si O O O O Hf O O Hf Hf O O O O O Hf O O O O O Hf O O O Hf O O O O O O Hf O O Hf Hf Hf O O O O O Hf O O Hf Hf Hf O O Hf O O Hf O O O O Hf Hf O O Hf O Hf O Hf Hf O Hf Hf O O Th O Th Th O O O O O O O O O O O O Th O O O Th Th Th O O Th Th O Th Th O O Th O O", "tags": "111110100100100011010101010011010011110010011010100100100001111001011011112111211211121112121122212211112122121221111112222221212122112222122222111111111111111111111111111111111111", "positions_angstrom": [[0.355, 2.566, 11.703], [4.878, 9.558, 12.382], [0.703, 8.053, 11.037], [7.014, 1.032, 13.105], [2.092, 2.635, 11.615], [1.683, 9.349, 5.74], [8.055, 5.601, 9.843], [3.358, 4.165, 8.336], [4.925, 0.256, 5.498], [9.24, 6.379, 10.707], [9.61, 0.079, 5.924], [5.833, 0.377, 7.964], [3.7, 2.832, 11.152], [0.012, 7.313, 8.616], [5.95, 8.423, 5.168], [5.747, 9.278, 8.234], [8.539, 2.525, 9.8], [4.12, 4.45, 11.194], [7.364, 8.308, 6.012], [6.611, 2.279, 12.196], [2.105, 6.207, 7.583], [4.826, 7.095, 11.659], [8.967, 1.576, 5.746], [9.047, 10.251, 14.463], [4.511, 8.769, 7.289], [5.623, 8.91, 9.807], [7.072, 8.589, 7.596], [4.584, 9.181, 5.695], [0.88, 0.671, 14.778], [4.903, 2.158, 12.012], [1.116, 0.447, 8.045], [8.335, 7.686, 13.41], [8.209, 4.13, 6.436], [3.106, 8.949, 5.017], [2.339, 8.742, 14.474], [2.533, 3.736, 17.675], [10.093, 2.225, 10.279], [8.511, 4.107, 9.963], [8.014, 2.541, 6.668], [8.266, 6.064, 8.337], [4.621, 8.646, 11.096], [0.682, 6.831, 7.212], [0.907, 7.991, 6.133], [1.642, 10.063, 12.23], [4.915, 5.814, 10.675], [1.533, 2.036, 8.03], [9.932, 1.142, 14.235], [8.243, 2.182, 8.24], [1.43, 5.625, 10.015], [2.145, 10.183, 7.052], [6.48, 2.259, 6.261], [1.695, 9.395, 10.788], [10.131, 0.107, 7.482], [10.202, 5.732, 6.556], [0.141, 8.605, 15.977], [7.892, 6.78, 5.843], [8.597, 5.654, 6.787], [3.987, 2.076, 7.07], [8.492, 9.428, 5.605], [5.184, 0.076, 15.055], [4.706, 6.307, 15.602], [4.013, 6.269, 9.407], [7.338, 1.97, 10.727], [5.31, 1.259, 6.702], [0.48, 10.253, 5.046], [3.676, 2.102, 9.701], [3.064, 2.584, 8.268], [1.214, 10.317, 9.543], [3.152, 8.819, 10.432], [2.675, 5.5, 8.903], [0.228, 6.787, 10.123], [1.264, 4.64, 17.291], [5.946, 2.793, 20.109], [9.296, 7.978, 20.214], [2.086, 9.245, 24.169], [2.368, 8.319, 20.974], [0.276, 4.032, 20.586], [3.896, 2.668, 21.661], [9.085, 9.245, 24.168], [7.31, 9.325, 20.583], [1.954, 6.615, 21.895], [3.837, 8.919, 25.982], [7.39, 7.836, 21.97], [0.277, 7.87, 22.199], [0.37, 0.126, 22.311], [2.082, 1.272, 23.968], [7.461, 4.067, 20.482], [9.096, 10.48, 20.371], [1.467, 5.759, 20.127], [5.585, 3.994, 24.168], [7.493, 1.027, 17.25], [9.086, 3.997, 24.171], [5.685, 6.537, 21.815], [3.804, 0.168, 22.256], [3.835, 1.226, 25.922], [0.334, 6.478, 25.933], [3.837, 10.358, 24.451], [7.158, 8.951, 16.054], [7.336, 6.477, 25.927], [2.087, 3.997, 24.166], [0.347, 2.624, 22.08], [7.091, 8.93, 18.622], [0.308, 5.284, 22.332], [9.092, 1.455, 21.834], [0.338, 3.667, 25.981], [7.391, 5.313, 22.255], [5.585, 7.773, 25.558], [0.335, 10.36, 24.452], [10.4, 6.721, 18.844], [7.334, 3.667, 25.983], [1.91, 2.902, 20.075], [0.335, 8.921, 25.981], [9.083, 1.273, 23.971], [3.806, 5.724, 22.187], [5.672, 1.558, 21.8], [0.688, 8.642, 18.691], [4.163, 1.789, 18.428], [9.089, 6.741, 21.902], [0.396, 9.309, 20.726], [9.085, 7.773, 25.558], [9.087, 6.524, 23.974], [3.837, 6.477, 25.93], [5.585, 2.522, 25.557], [5.583, 1.272, 23.971], [0.335, 1.227, 25.924], [2.132, 1.601, 21.823], [7.334, 8.918, 25.982], [2.832, 2.702, 14.264], [5.583, 6.52, 23.974], [9.188, 5.484, 20.276], [9.086, 2.522, 25.557], [2.085, 7.774, 25.562], [7.338, 0.123, 22.299], [7.42, 2.647, 22.075], [0.336, 5.112, 24.459], [5.586, 9.244, 24.166], [3.836, 5.111, 24.457], [7.336, 1.226, 25.929], [3.856, 9.57, 20.453], [7.336, 5.109, 24.456], [2.084, 6.524, 23.977], [2.086, 2.522, 25.554], [7.337, 10.36, 24.454], [3.835, 3.668, 25.982], [8.19, 4.948, 15.864], [0.151, 8.52, 13.753], [9.137, 2.828, 20.184], [2.042, 1.349, 17.996], [4.089, 3.789, 19.495], [5.208, 8.163, 20.814], [5.022, 5.322, 16.907], [2.959, 0.118, 16.384], [6.139, 6.388, 14.807], [9.029, 7.119, 17.539], [4.574, 7.792, 16.369], [0.671, 4.116, 15.895], [6.516, 5.697, 10.357], [9.196, 2.372, 14.951], [7.535, 4.316, 18.394], [1.449, 6.254, 17.408], [0.067, 3.973, 12.438], [2.346, 8.337, 16.667], [5.693, 0.151, 20.293], [10.209, 1.414, 12.642], [10.31, 1.165, 17.614], [3.073, 0.462, 14.023], [1.784, 4.549, 13.957], [5.483, 10.303, 17.25], [0.122, 6.268, 13.906], [0.034, 4.393, 18.369], [8.846, 2.923, 17.081], [6.996, 6.273, 17.342], [1.961, 0.299, 20.216], [8.997, 9.64, 17.17], [6.798, 9.475, 13.858], [7.063, 3.747, 12.747], [5.835, 5.452, 20.116], [8.267, 5.452, 13.75], [3.315, 5.952, 14.879], [3.648, 9.42, 18.493]]}, "structure_after_r2SCAN": {"cell_angstrom": [10.5, 10.5, 31.0], "elements": "Si O O O O Si Si O O O Si O Si O O Si Si O Si Si O O O O O O O Si O O Si O O O O O O O Si O Si Si O O Si O Si O O O O Si O O O O Si O O O Si O O Si O O Si O O Si Si Si O O O O Hf O O Hf Hf O O O O O Hf O O O O O Hf O O O Hf O O O O O O Hf O O Hf Hf Hf O O O O O Hf O O Hf Hf Hf O O Hf O O Hf O O O O Hf Hf O O Hf O Hf O Hf Hf O Hf Hf O O Th O Th Th O O O O O O O O O O O O Th O O O Th Th Th O O Th Th O Th Th O O Th O O", "tags": "111110100100100011010101010011010011110010011010100100100001111001011011112111211211121112121122212211112122121221111112222221212122112222122222111111111111111111111111111111111111", "positions_angstrom": [[0.421, 2.611, 11.584], [4.972, 9.551, 12.372], [0.767, 8.036, 10.999], [6.999, 0.937, 13.157], [2.146, 2.769, 11.548], [1.683, 9.349, 5.74], [8.046, 5.603, 9.84], [3.358, 4.165, 8.336], [4.925, 0.256, 5.498], [9.279, 6.319, 10.703], [9.61, 0.079, 5.924], [5.833, 0.377, 7.964], [3.784, 2.834, 11.124], [0.012, 7.313, 8.616], [5.95, 8.423, 5.168], [5.747, 9.278, 8.234], [8.556, 2.51, 9.794], [4.188, 4.454, 11.188], [7.364, 8.308, 6.012], [6.708, 2.174, 12.196], [2.105, 6.207, 7.583], [4.784, 7.102, 11.661], [8.967, 1.576, 5.746], [9.253, 10.149, 14.128], [4.511, 8.769, 7.289], [5.684, 8.892, 9.804], [7.072, 8.589, 7.596], [4.584, 9.181, 5.695], [1.076, 0.472, 14.552], [5.002, 2.136, 11.933], [1.116, 0.447, 8.045], [8.572, 7.475, 13.43], [8.209, 4.13, 6.436], [3.106, 8.949, 5.017], [2.653, 8.604, 14.467], [2.911, 3.705, 17.56], [10.158, 2.346, 10.154], [8.351, 4.077, 9.99], [8.014, 2.541, 6.668], [8.266, 6.064, 8.337], [4.668, 8.659, 11.087], [0.682, 6.831, 7.212], [0.907, 7.991, 6.133], [1.822, 9.984, 12.207], [4.928, 5.843, 10.664], [1.533, 2.036, 8.03], [10.162, 1.028, 14.031], [8.243, 2.182, 8.24], [1.435, 5.606, 10.01], [2.145, 10.183, 7.052], [6.48, 2.259, 6.261], [1.772, 9.374, 10.749], [10.131, 0.107, 7.482], [10.202, 5.732, 6.556], [0.453, 8.575, 15.966], [7.892, 6.78, 5.843], [8.597, 5.654, 6.787], [3.987, 2.076, 7.07], [8.492, 9.428, 5.605], [5.432, -0.224, 15.174], [4.931, 5.89, 15.802], [4.02, 6.265, 9.39], [7.468, 1.807, 10.75], [5.31, 1.259, 6.702], [0.48, 10.253, 5.046], [3.704, 2.09, 9.683], [3.064, 2.584, 8.268], [1.226, 10.314, 9.542], [3.228, 8.831, 10.344], [2.675, 5.5, 8.903], [0.247, 6.774, 10.114], [1.645, 4.609, 17.185], [6.447, 2.794, 20.02], [9.78, 7.978, 20.205], [2.601, 9.244, 24.122], [2.879, 8.296, 20.93], [0.81, 4.0, 20.53], [4.426, 2.662, 21.677], [9.6, 9.244, 24.12], [7.782, 9.321, 20.607], [2.466, 6.585, 21.834], [4.351, 8.918, 25.934], [7.894, 7.813, 21.962], [0.792, 7.839, 22.162], [0.854, 0.102, 22.276], [2.597, 1.271, 23.92], [7.97, 4.06, 20.397], [9.6, 10.472, 20.316], [1.946, 5.776, 20.059], [6.1, 3.992, 24.12], [7.988, 1.014, 17.155], [9.601, 3.996, 24.124], [6.192, 6.521, 21.768], [4.307, 0.143, 22.22], [4.35, 1.225, 25.874], [0.849, 6.477, 25.885], [4.352, 10.357, 24.404], [7.594, 8.837, 16.079], [7.851, 6.476, 25.88], [2.602, 3.996, 24.119], [0.874, 2.605, 22.027], [7.566, 9.061, 18.633], [0.833, 5.258, 22.285], [9.609, 1.452, 21.771], [0.853, 3.666, 25.934], [7.896, 5.294, 22.206], [6.1, 7.772, 25.51], [0.849, 10.359, 24.405], [10.837, 6.667, 18.824], [7.849, 3.666, 25.936], [2.47, 2.925, 20.021], [0.85, 8.92, 25.933], [9.598, 1.272, 23.924], [4.319, 5.742, 22.165], [6.156, 1.595, 21.737], [1.153, 8.618, 18.655], [4.676, 1.81, 18.2], [9.59, 6.718, 21.863], [0.902, 9.282, 20.714], [9.6, 7.772, 25.511], [9.602, 6.523, 23.926], [4.352, 6.476, 25.882], [6.1, 2.52, 25.51], [6.098, 1.271, 23.924], [0.85, 1.226, 25.877], [2.685, 1.627, 21.782], [7.848, 8.917, 25.935], [3.075, 2.547, 14.115], [6.098, 6.519, 23.927], [9.694, 5.463, 20.242], [9.6, 2.521, 25.51], [2.599, 7.773, 25.514], [7.845, 0.12, 22.255], [7.922, 2.644, 22.004], [0.851, 5.111, 24.411], [6.101, 9.242, 24.118], [4.351, 5.11, 24.409], [7.851, 1.225, 25.881], [4.348, 9.56, 20.421], [7.851, 5.108, 24.408], [2.599, 6.523, 23.929], [2.6, 2.521, 25.506], [7.852, 10.359, 24.407], [4.35, 3.667, 25.934], [8.659, 4.902, 15.759], [0.445, 8.426, 13.765], [9.656, 2.82, 20.149], [2.443, 1.362, 18.006], [4.706, 3.855, 19.154], [5.729, 8.18, 20.803], [5.347, 4.948, 17.13], [3.076, 0.108, 16.337], [6.349, 6.038, 14.996], [9.404, 7.103, 17.606], [4.798, 7.346, 16.566], [0.987, 4.027, 15.838], [6.526, 5.802, 10.354], [9.523, 2.284, 14.8], [8.004, 4.315, 18.3], [1.802, 6.225, 17.301], [0.041, 3.962, 12.376], [2.746, 8.328, 16.68], [6.159, 0.175, 20.239], [10.384, 1.373, 12.447], [10.751, 1.158, 17.559], [3.351, 0.324, 13.994], [2.038, 4.401, 13.833], [5.991, 10.452, 17.353], [0.495, 6.153, 13.796], [0.471, 4.371, 18.323], [9.299, 2.928, 16.956], [7.432, 6.26, 17.127], [2.467, 0.294, 20.196], [9.465, 9.607, 17.287], [7.048, 9.325, 13.908], [7.217, 3.63, 12.7], [6.342, 5.465, 20.061], [8.683, 5.232, 13.571], [3.598, 5.511, 15.008], [4.175, 9.456, 18.442]]}, "run_times": ["melt and quench of 2 cells with the learned potential PET-MAD, 64 runs (180 atoms): 2,198 to 5,347 s each on 4 vCPUs (AMD EPYC, Intel Xeon).", "r²SCAN relaxation, 127 runs (180 atoms): 214 to 1,680 s each on 16 vCPUs (AMD EPYC, Intel Xeon).", "HSE06 single point, 4 runs (180 atoms): 546 to 1,137 s each on 16 vCPUs (AMD EPYC, Intel Xeon)."]}